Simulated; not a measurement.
{"formula": "K2NaAlSb2", "space_group": "Ibam", "property": "band gap under pressure", "method": {"name": "r²SCAN+rVV10, from cells of slightly less and more volume with the shape and atoms relaxed, at 0 K", "program": "dft", "known_error": "In our tests of r²SCAN on nine mostly stiff crystals without moments, the gap's dE/d ln V was on average 1.0 eV from the measured one and its dE/dP 7 meV per GPa, though a soft crystal's error per GPa can be many times that."}, "notes": ["The slopes leave out spin–orbit coupling, which can change them.", "The remaining notes are on the crystal's structure and ground state.", "The gap in r²SCAN+rVV10 is typically 20 to 30% too narrow, by our tests."], "caution": "Some of these results are doubtful; see the notes after them.", "structure": {"cell": {"a": 7.031, "b": 15.71, "c": 6.923}, "sites": [["K", "8j", 0.2335, 0.1714, 0], ["Na", "4a", 0, 0, 0.25], ["Al", "4b", 0.5, 0, 0.25], ["Sb", "8j", 0.2067, 0.4006, 0]], "relaxed_in": "r²SCAN+rVV10", "starting_structure": "a calculated one from the Open Quantum Materials Database"}, "values": {"gap_slope_with_pressure_meV_per_GPa": 43.0, "gap_slope_with_log_volume_eV": -0.96, "least_direct_gap_slope_with_log_volume_eV": -0.48, "hydrostatic_bulk_modulus_GPa": 22.2}, "ground_state": {"method": "r²SCAN+rVV10", "program": "dft", "energy_above_hull_meV_per_atom": 0, "band_gap_eV": 1.36, "band_gap_with_spin_orbit_eV": 1.27, "magnetic_order": "none"}, "notes_on_the_results": {"notes": ["With 2% less and more volume (steps of 0.02 in ln V), and the shape and atoms relaxed, the pressure changes by +0.47 and −0.42 GPa, which is a bulk modulus of 22.2 GPa. Each 1% of volume changes a by 0.37%, b by 0.32% and c by 0.31%.", "The r²SCAN+rVV10 gap changes by +19 meV when squeezed and by −19 meV when stretched, so dE/d ln V is −0.96 eV and dE/dP is 43.0 meV per GPa.", "The least direct gap changes by +10 meV when squeezed and by −10 meV when stretched, so its dE/d ln V is −0.48 eV and its dE/dP is 21.4 meV per GPa.", "A slope of under 1 eV in the volume is within the method's error, so even its sign is unsure."]}, "run_times": {"this_property": ["r²SCAN+rVV10 relaxation in a fixed cell, 8 runs (12 atoms, 120 k-points): from 5 s (1 step) to 20 s (3 steps) on 16 vCPUs, summing to 82 s.", "r²SCAN+rVV10 single point with band energies, 3 runs (12 atoms, 32 k-points): from 5 s (bands at 42 k-points) to 8 s (bands at 30 k-points) on 16 vCPUs, summing to 18 s.", "Together these used 27 vCPU-minutes."]}}